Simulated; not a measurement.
{"material": "amorphous SiO₂/largely crystalline HfO₂ with an oxide layer of 50% Pr and 50% Zr", "family": "dipole layers between amorphous silica and largely crystalline hafnia", "design": {"dopant": "Zr", "codopant": "Pr", "share": 50}, "added_cations_1e14_per_cm2": {"Pr": 3.63, "Zr": 3.63}, "method": "Learned potentials made this structure. NEP89 quenched the two films, and PET-MAD relaxed them, and then, with every mass set to 25 u, melted the middle of the stack at 5000 K, held it at 3200 K for 4.5 ps, cooled it to 1400 K in 9 ps and then to 100 K, and relaxed it. r²SCAN in our DFT code at 500 eV (PAW, Γ point, dipole correction) then relaxed it for up to 12 steps, towards 0.12 eV/Å. Atoms tagged 0 stayed where the potentials put them, and those tagged 2 moved as one body. The undoped stacks' and crystalline oxides' values were calculated beforehand in our DFT code, with the same PAW files. A threshold shift is the vacuum step of a blank, which is the same stack with a layer of HfO₂, less this stack's. The learned potential is poor for open 4f shells, so it melted La in place of Pr, and only the DFT relaxation tells the two apart. There Pr is trivalent, with its 4f electrons held in the core, so their levels are left out of the gap.", "check_against_measurements": "This method missed its check: for six elements, differences between mean shifts were 0.32 V off, where 0.25 was allowed and predicting no change gives 0.44. That supports a large change's direction, and not its size. The other quantities are unchecked. No measured shift was compared for Pr. No measured shift was compared for Zr.", "limits": "There is no silicon channel, gate metal or fixed charge, and the layer was put at the interface by hand. The potentials have no explicit long-range electrostatics. PET-MAD's energies favour large dipoles more than r²SCAN's do, so it probably exaggerates differences between layers. The slab's free faces can set its gap. The melt's height is fixed by an assumed volume for each oxide, which the added thickness mostly repeats.", "note": "This is one small glass. Its step scatters from glass to glass by 0.6 to 1.2 V, depending on the layer, so only the mean of many is a prediction. A state's shares are as our DFT code divides it among the atoms, and another division would give other shares.", "caution": "Some of these results are doubtful; see the notes after them.", "zero_of_the_shifts": "The blank only adds HfO₂ to HfO₂, which should shift nothing, yet its vacuum step lies 0.26 ± 0.05 V from that of the stack with no layer, for an unknown cause. So the zero of these shifts is unsure by about that much, and those from the blank were mostly more negative than the measured ones.", "threshold_shift_of_all_cells_V": {"mean": -0.477, "standard_error": 0.066, "cells": 127, "mean_from_the_stack_with_no_layer": -0.214}, "r2SCAN": {"vacuum_step_hafnia_less_silica_eV": -0.629, "slab_gap_eV": 4.215, "highest_filled_state_shares": {"Si": 0.0, "O": 0.95, "Hf": 0.04, "Zr": 0.01, "Pr": 0.0}, "lowest_empty_state_shares": {"Si": 0.0, "O": 0.41, "Hf": 0.56, "Zr": 0.01, "Pr": 0.01}, "threshold_shift_V": -1.154, "largest_force_left_eV_per_angstrom": 0.099, "dopants": {"Pr": {"effective_coordination_number": 5.42, "oxygen_bond_angstrom": 2.408, "share_of_its_oxygens_on_Si": 0.47, "share_of_its_oxygens_on_Hf": 0.42}, "Zr": {"effective_coordination_number": 4.58, "oxygen_bond_angstrom": 2.04, "share_of_its_oxygens_on_Si": 0.35, "share_of_its_oxygens_on_Hf": 0.53}}, "Si_O_Si_bridges": 44, "oxygens_on_one_Si": 9, "O_O_bonds": 0}, "structure_from_the_learned_potentials": {"cell_angstrom": [10.5, 10.5, 30.0], "elements": "Si Si Si O O Si O Si O O O O O Si O Si O Si O O O Si O O Si O O O O O Si Si Si O Si Si O Si O O O O Si O Si O O O O O Si Si O O O Si Si O O O Si O O Si O O O O O O O O O O Hf O Hf Hf Hf O O Hf O O O O O O Hf Hf O Hf Hf O O Hf Hf O O Hf Hf Hf O O O Hf O Hf O Hf Hf O O O O O Hf O O Hf O O O O O O O O O O Hf O O O O O Hf O O Hf O O O Hf O O O Zr O Pr Zr O O Pr O O O O O O Zr O Pr Zr Pr O", "tags": "0111111110000101010111011111001000110011111001111100000000010000100101112111222211211221122121221212212121112212111211221111212112112221212222211111111111111111111111", "positions_angstrom": [[6.223, 4.49, 6.832], [5.85, 4.196, 9.868], [8.345, 2.889, 11.022], [2.262, 2.429, 11.301], [8.635, 8.11, 12.669], [0.949, 5.849, 11.016], [0.905, 5.073, 9.595], [9.142, 6.599, 12.933], [9.953, 6.042, 11.622], [4.187, 0.811, 6.182], [7.568, 8.087, 6.283], [6.368, 3.982, 8.36], [7.666, 4.291, 6.084], [5.075, 7.94, 12.899], [9.73, 7.758, 7.764], [3.834, 2.081, 11.71], [4.166, 2.169, 8.376], [8.364, 0.141, 15.3], [9.373, 4.705, 8.019], [5.032, 5.925, 16.945], [3.74, 0.852, 12.903], [2.844, 9.994, 12.723], [4.89, 8.663, 6.637], [10.071, 6.226, 14.236], [7.6, 9.372, 12.712], [5.445, 7.786, 11.322], [8.184, 0.024, 13.668], [8.503, 2.878, 12.621], [3.679, 10.112, 8.475], [10.27, 10.38, 7.492], [7.424, 0.058, 9.761], [9.988, 9.17, 8.506], [6.169, 7.696, 7.092], [6.127, 0.39, 8.657], [5.168, 7.338, 9.785], [2.048, 3.5, 12.545], [9.416, 6.224, 5.735], [9.2, 7.764, 6.23], [9.744, 3.3, 10.348], [1.882, 5.026, 12.041], [5.14, 6.608, 13.769], [1.588, 7.297, 10.903], [2.212, 8.525, 10.077], [8.571, 9.499, 9.183], [10.389, 3.931, 9.031], [3.627, 7.824, 9.468], [7.914, 1.549, 10.204], [7.232, 4.083, 10.747], [3.64, 3.306, 13.021], [7.391, 1.131, 16.098], [9.216, 4.729, 6.388], [3.746, 9.859, 6.855], [6.428, 7.874, 8.716], [5.076, 3.48, 6.227], [2.205, 9.547, 6.314], [0.645, 10.102, 6.159], [0.906, 2.618, 6.489], [0.977, 9.071, 9.126], [0.717, 1.18, 5.687], [5.248, 5.711, 9.898], [3.995, 2.358, 6.755], [5.842, 6.102, 6.794], [2.51, 2.918, 6.363], [4.596, 0.791, 9.138], [4.494, 0.939, 10.691], [0.59, 2.769, 8.109], [10.373, 3.712, 5.812], [2.485, 9.696, 11.16], [10.183, 8.895, 5.464], [7.151, 9.884, 11.24], [4.879, 3.333, 10.879], [2.698, 1.59, 15.827], [9.737, 4.647, 22.714], [6.36, 5.551, 19.054], [8.286, 4.759, 19.355], [2.755, 8.881, 18.798], [0.988, 0.512, 23.007], [6.237, 8.42, 24.104], [2.733, 3.174, 24.106], [6.237, 9.894, 22.715], [4.452, 5.97, 20.817], [9.569, 1.972, 20.346], [6.236, 1.922, 22.522], [9.695, 8.96, 18.703], [7.957, 8.466, 20.614], [4.485, 1.877, 24.479], [0.986, 1.882, 24.479], [4.728, 3.247, 20.155], [6.235, 2.01, 20.448], [9.736, 3.176, 24.107], [2.738, 9.897, 22.721], [9.854, 7.451, 20.404], [6.233, 3.172, 24.106], [9.881, 3.426, 19.004], [0.987, 7.13, 24.48], [9.74, 8.425, 24.108], [4.526, 9.896, 18.962], [2.737, 1.924, 22.521], [1.585, 10.085, 13.726], [4.486, 0.51, 23.006], [4.484, 5.759, 23.0], [7.88, 9.856, 19.172], [6.24, 7.17, 22.517], [7.538, 3.5, 17.865], [7.982, 1.877, 24.478], [1.108, 9.981, 18.77], [0.739, 1.286, 17.599], [2.94, 2.091, 20.398], [7.987, 7.127, 24.473], [0.986, 5.764, 23.004], [6.227, 7.217, 20.366], [0.982, 4.324, 24.533], [8.067, 5.997, 20.942], [2.84, 6.228, 18.736], [0.96, 1.079, 20.58], [4.485, 4.318, 24.528], [9.341, 2.488, 17.108], [8.553, 3.684, 15.563], [9.742, 1.926, 22.523], [2.737, 8.423, 24.106], [0.844, 3.202, 13.559], [0.955, 6.187, 20.906], [4.592, 8.468, 20.457], [7.989, 0.63, 20.885], [7.985, 4.32, 24.529], [0.972, 8.711, 20.466], [9.739, 9.897, 22.72], [6.358, 8.534, 18.597], [7.89, 3.212, 20.656], [6.236, 4.644, 22.714], [2.678, 7.368, 20.333], [0.476, 3.637, 16.497], [4.488, 7.125, 24.473], [2.735, 7.174, 22.52], [9.747, 7.176, 22.52], [4.519, 0.735, 20.883], [7.985, 5.759, 23.002], [9.477, 6.299, 18.73], [2.733, 4.646, 22.718], [7.986, 0.509, 23.007], [4.489, 9.567, 24.531], [7.985, 9.569, 24.532], [0.989, 9.572, 24.536], [4.262, 4.919, 18.827], [6.258, 8.896, 13.524], [8.975, 1.038, 18.639], [7.666, 6.397, 16.263], [6.608, 4.737, 16.524], [6.209, 0.714, 18.896], [5.8, 4.562, 13.014], [1.205, 0.315, 15.55], [9.779, 0.994, 15.466], [3.699, 8.695, 13.211], [5.86, 7.979, 16.205], [2.346, 3.602, 19.274], [7.992, 5.48, 13.173], [4.163, 3.407, 17.363], [1.023, 9.278, 16.759], [3.016, 0.939, 18.753], [5.874, 3.647, 15.024], [9.537, 4.066, 13.984], [8.329, 9.151, 15.958], [9.782, 7.368, 16.619], [2.067, 2.85, 17.381], [5.06, 1.593, 16.099], [4.714, 9.876, 16.913]]}, "structure_after_r2SCAN": {"cell_angstrom": [10.5, 10.5, 30.0], "elements": "Si Si Si O O Si O Si O O O O O Si O Si O Si O O O Si O O Si O O O O O Si Si Si O Si Si O Si O O O O Si O Si O O O O O Si Si O O O Si Si O O O Si O O Si O O O O O O O O O O Hf O Hf Hf Hf O O Hf O O O O O O Hf Hf O Hf Hf O O Hf Hf O O Hf Hf Hf O O O Hf O Hf O Hf Hf O O O O O Hf O O Hf O O O O O O O O O O Hf O O O O O Hf O O Hf O O O Hf O O O Zr O Pr Zr O O Pr O O O O O O Zr O Pr Zr Pr O", "tags": "0111111110000101010111011111001000110011111001111100000000010000100101112111222211211221122121221212212121112212111211221111212112112221212222211111111111111111111111", "positions_angstrom": [[6.223, 4.49, 6.832], [5.844, 4.2, 9.863], [8.336, 2.873, 11.01], [2.274, 2.423, 11.248], [8.612, 8.071, 12.544], [0.996, 5.843, 10.989], [0.928, 5.058, 9.573], [9.139, 6.579, 12.873], [10.006, 6.008, 11.608], [4.187, 0.811, 6.182], [7.568, 8.087, 6.283], [6.368, 3.982, 8.36], [7.666, 4.291, 6.084], [5.039, 7.908, 12.852], [9.73, 7.758, 7.764], [3.832, 2.073, 11.692], [4.166, 2.169, 8.376], [8.324, 0.064, 15.167], [9.373, 4.705, 8.019], [4.969, 5.835, 16.829], [3.741, 0.83, 12.869], [2.848, 9.979, 12.66], [4.89, 8.663, 6.637], [10.036, 6.258, 14.21], [7.566, 9.318, 12.626], [5.4, 7.78, 11.281], [8.178, -0.016, 13.534], [8.482, 2.844, 12.603], [3.679, 10.112, 8.475], [10.27, 10.38, 7.492], [7.411, 0.053, 9.742], [9.988, 9.17, 8.506], [6.169, 7.696, 7.092], [6.127, 0.39, 8.657], [5.154, 7.328, 9.751], [2.066, 3.504, 12.485], [9.416, 6.224, 5.735], [9.2, 7.764, 6.23], [9.727, 3.308, 10.336], [1.972, 5.037, 11.981], [5.105, 6.564, 13.704], [1.614, 7.3, 10.88], [2.233, 8.513, 10.034], [8.571, 9.499, 9.183], [10.389, 3.931, 9.031], [3.62, 7.795, 9.39], [7.914, 1.532, 10.196], [7.219, 4.067, 10.744], [3.64, 3.282, 12.993], [7.352, 1.067, 15.935], [9.216, 4.729, 6.388], [3.746, 9.859, 6.855], [6.428, 7.874, 8.716], [5.076, 3.48, 6.227], [2.205, 9.547, 6.314], [0.645, 10.102, 6.159], [0.906, 2.618, 6.489], [0.977, 9.071, 9.126], [0.717, 1.18, 5.687], [5.238, 5.706, 9.871], [3.995, 2.358, 6.755], [5.842, 6.102, 6.794], [2.51, 2.918, 6.363], [4.596, 0.791, 9.138], [4.546, 0.961, 10.686], [0.59, 2.769, 8.109], [10.373, 3.712, 5.812], [2.567, 9.689, 11.083], [10.183, 8.895, 5.464], [7.078, 9.849, 11.182], [4.87, 3.349, 10.872], [2.686, 1.461, 15.677], [9.714, 4.502, 22.524], [6.36, 5.4, 18.867], [8.285, 4.608, 19.203], [2.714, 8.782, 18.65], [0.965, 0.367, 22.817], [6.214, 8.275, 23.914], [2.71, 3.029, 23.916], [6.214, 9.749, 22.524], [4.433, 5.834, 20.624], [9.547, 1.823, 20.172], [6.214, 1.777, 22.331], [9.659, 8.823, 18.534], [7.918, 8.337, 20.424], [4.462, 1.732, 24.289], [0.964, 1.737, 24.289], [4.709, 3.116, 19.982], [6.216, 1.887, 20.257], [9.714, 3.031, 23.916], [2.715, 9.752, 22.53], [9.824, 7.307, 20.223], [6.211, 3.028, 23.915], [9.879, 3.283, 18.85], [0.964, 6.985, 24.289], [9.717, 8.28, 23.918], [4.495, 9.766, 18.771], [2.714, 1.779, 22.33], [1.524, 10.054, 13.565], [4.464, 0.365, 22.815], [4.462, 5.614, 22.809], [7.842, 9.725, 18.981], [6.217, 7.026, 22.327], [7.514, 3.347, 17.743], [7.96, 1.732, 24.287], [1.054, 9.853, 18.613], [0.731, 1.162, 17.447], [2.934, 1.953, 20.211], [7.965, 6.982, 24.282], [0.963, 5.618, 22.813], [6.21, 7.086, 20.168], [0.96, 4.179, 24.342], [8.054, 5.868, 20.754], [2.784, 6.112, 18.578], [0.946, 0.917, 20.391], [4.462, 4.173, 24.337], [9.318, 2.372, 16.961], [8.524, 3.627, 15.473], [9.72, 1.781, 22.332], [2.715, 8.278, 23.916], [0.832, 3.226, 13.452], [0.924, 6.05, 20.72], [4.578, 8.329, 20.262], [7.958, 0.488, 20.69], [7.962, 4.175, 24.338], [0.926, 8.578, 20.299], [9.716, 9.752, 22.529], [6.334, 8.399, 18.403], [7.883, 3.069, 20.5], [6.213, 4.499, 22.524], [2.643, 7.253, 20.159], [0.458, 3.489, 16.304], [4.465, 6.98, 24.282], [2.713, 7.029, 22.329], [9.725, 7.031, 22.33], [4.511, 0.599, 20.693], [7.963, 5.614, 22.811], [9.466, 6.151, 18.542], [2.711, 4.501, 22.527], [7.964, 0.364, 22.816], [4.466, 9.422, 24.341], [7.963, 9.424, 24.341], [0.966, 9.427, 24.346], [4.209, 4.81, 18.679], [6.248, 8.835, 13.478], [8.968, 0.895, 18.458], [7.613, 6.288, 16.129], [6.561, 4.652, 16.462], [6.176, 0.607, 18.685], [5.81, 4.514, 12.974], [1.18, 0.202, 15.426], [9.75, 0.878, 15.354], [3.683, 8.683, 13.195], [5.827, 7.858, 16.025], [2.318, 3.47, 19.115], [8.0, 5.454, 13.095], [4.149, 3.304, 17.223], [0.967, 9.137, 16.598], [3.033, 0.846, 18.55], [5.865, 3.551, 14.943], [9.531, 4.047, 13.941], [8.247, 9.072, 15.813], [9.719, 7.308, 16.494], [2.054, 2.728, 17.216], [5.037, 1.501, 16.039], [4.679, 9.754, 16.738]]}, "notes_on_the_results": {"known_limit": "Where our DFT code holds a lanthanide's 4f shell in the core, it uses pslibrary's PAW files with an added f projector. That projector was set by agreement with VASP, so a repeat in VASP isn't wholly independent. "}, "run_times": ["melt and quench of 2 cells with the learned potential PET-MAD, 64 runs (166 atoms): 2,256 to 5,454 s each on 4 vCPUs (AMD EPYC, Intel Xeon).", "r²SCAN relaxation in our DFT code, 128 runs (166 atoms): 138 to 1,035 s each on 16 vCPUs (AMD EPYC, Intel Xeon).", "HSE06 single point in our DFT code, 4 runs (166 atoms): 427 to 1,024 s each on 16 vCPUs (AMD EPYC, Intel Xeon)."]}